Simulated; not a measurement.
{"film": "amorphous InGaZnO₄ of low density (5.53 g/cm³)", "defect": "one added H", "series": "Added H atoms in amorphous InGaZnO₄ of low density (5.53 g/cm³), from site to site", "method": "Plane-wave PAW DFT in our DFT code, at the one k-point (¼, ¼, ¼) and at the film's own fixed lattice. r²SCAN found the structures, with the middle of a smooth cutoff at 330 eV in the searches and then at 540 eV. HSE06, DD-PBE0 and HISS are single points at those structures, at 510 eV. DD-PBE0 has 1/ε∞ = 0.292 of exact exchange, by the film's calculated ε∞, and HISS is a double range-separated hybrid. An even number of electrons was relaxed without spin, and then tested for a lower magnetic state in r²SCAN, but in the hybrids only at saddles with a narrow gap. \"HSE06, relaxed\" is no single point, but has each structure converged again in HSE06. At each charge DFT relaxed starting structures about the site, and for a full shell that stayed there a learned potential proposed more. The lowest form at the site was taken, which needn't be the lowest in the cell. Where hops were searched, it then settled, step by step, into any lower minimum that it reaches with its electrons kept, either over less than 0.2 eV or, if that minimum is no hop away, by a way no higher than its lowest hop. Values are for the settled form unless they say otherwise. H was searched throughout one sphere, of radius 3.5 Å about an O, so its forms lie at different places. At +1 it's a hydroxyl. At −1 it was searched as H⁻ on metal, and separately as a hydroxyl beside two electrons that metals trap within 4.2 Å of the H, and a level takes the lower of those in each method unless it says otherwise. That second search mostly began by drawing two metals together as the O between them made way. It had no learned potential, hops or settling, so how fast its form arises is unknown, and charge 0 wasn't started from it. A hop moves an O or H by over 1.5 Å to another site, or changes what an H is bonded to. It keeps any trapped electrons at every minimum and saddle on its way, and in r²SCAN has a barrier back of at least 0.15 eV. Its barrier is r²SCAN's highest saddle over the start, with no zero-point energy or correction for images. Where it has several, those within 0.1 eV of that one were tested too, and some lower ones, as where its prefactor is large. Its rate adds the waiting time over any of them that lengthens the wait by a quarter or more in some method. An untested one may still be the slowest. A rate is along that one way, and counts no time in any minimum but the start. A hop's end may fall further. A single hop may be undone, so these aren't the activation energies of diffusion. Climbing-image nudged elastic bands (NEBs) ran towards the likeliest neighbouring minima. A saddle was sought at each hump, and any that converged was relaxed down both sides, until saddles, or NEBs with no hump, joined the two ends, or a few rounds had run. The lowest hops found are given, with each sort of end in turn. Rates are from harmonic transition-state theory with quantum modes and no thermal expansion, times Skodje and Truhlar's tunnelling factor for a parabolic barrier. A prefactor is one saddle's rate divided by exp(−barrier/kT), so it includes the zero-point energy, which the barrier leaves out. Every method's rate has r²SCAN's prefactor, in which any other mode within 15 cm⁻¹ of zero counts as 15. The modes are the whole cell's, at the lower cutoff. Structures and charges are r²SCAN's. In, Ga and Zn count as bonded to O within 2.65, 2.35 and 2.5 Å, and to H within 2.45, 2.2 and 2.25. A bond to O is broken or made if it passes that by 0.15 Å on both sides. Coordinates are in Å from the O, the vacant site, the H or the middle of two H.", "film's_making": "The film is modelled by 8 cubic, periodic and stoichiometric cells of 168 atoms, with no surface and no hydrogen of their own. A learned potential cooled each from a melt, at 10 K/ps from 1,900 to 700 K, in a swollen box that it then released, which left it less dense, with wider voids. r²SCAN relaxed the cells to zero pressure, though a cube keeps a shear stress of about 1 GPa, and aged them: it put a vacancy (neutral, and +2) or a proton at each O, or a hydride beside each metal atom, relaxed, undid that and relaxed again, and kept any form that was over 0.04 eV lower with no O–O or metal–metal bond. A wider search can still find lower ones. A sputtered or ALD film isn't made so, and its structure may differ.", "known_errors": "At 34 sites r²SCAN's search was repeated with twice the effort and another seed. Of their 50 lowest barriers, 37 stayed within 0.05 eV. The rest moved by a median of 24%, and three several-fold, mostly as the defect began in another form. At the full cutoff and with opposite finite differences, 12 hops' r²SCAN prefactors moved by 0.08 of a decade (root mean square; 20%), but the harmonic approximation itself wasn't tested. Converged again in cells eight times as large, in r²SCAN at the lower cutoff, 61 barriers moved by 0.10 eV (root mean square; 12% of their mean), and most where the defect rearranges the film widely. Nine more had saddles whose filled level lay over r²SCAN's conduction edge or within 0.3 eV of it, and at least four of those ionised. Even with their electrons kept at the defect, the nine fell by 25% on average (17% in HSE06 at those structures), and two by over 75%. At the same structures, 31 r²SCAN barriers differed in VASP by 0.05 eV (root mean square; 6%). Against the RPA at the same structures, 36 barriers of defects with H were on average 12% lower in r²SCAN, and 7 to 8% in HSE06 and DD-PBE0, while HISS's scattered by 12%. For 24 of bare vacancies, the root mean square difference was 5% in HSE06 and DD-PBE0, 10% in r²SCAN and 14% in HISS. ", "lab_check": "We found no measurement of single hops in a film, or of H⁻'s, so only H⁺'s long-range diffusion was tested. For H⁺ in crystalline In₂O₃, HSE06's diffusivity at 450 °C was 6 times the measured one, within our bar of 30 times, but its activation energy was 44% (0.21 eV) too high, which misses our bar of 25%. In amorphous InGaZnO₄, HSE06's diffusivity (a geometric mean of eight cells) was off from four measured ones by a factor of 12 (from the logarithms' root mean square), within the bar of 30, being about 12 times too low at 100 °C and 19 times too high at 400. Its activation energy was 54% (0.44 eV) over the slope through those four, which misses the bar of 25%, and the other methods' were 46 to 68% over. The search was widened after the first comparison, in which HSE06 had a factor of 14 and 61%. The four are from one study, by way of a later paper's figure, of films rich in H whose ratio we took to be 1:1:1, and don't lie on one line: deuterium's slope up to 200 °C is 0.89 eV, and H's from 300 °C is 1.29. In crystalline ZnO, where we set no bar as measured slopes disagree, HSE06's diffusivity at 300 °C was about 85 times two measured ones, which traps may lower. Models of films' anneals and transistors' drift that were built on like calculations have missed their tests against measurements.", "cell": {"atoms": "In24 Ga24 Zn24 O96", "side_Å": 13.27, "film's_density_g/cm³": 5.53}, "site": "cell 6, site 156, an O that was chosen at random, apart from its cell's others", "charges": [{"charge": "+1", "start": {"hydrogen_is": "a hydroxyl", "hydrogen": [{"nearest_O_Å": 0.968, "next_O_Å": 2.24, "between_those_O_Å": 2.76, "nearest_O's_metals": "Zn at 2.05 Å (4 O), In at 2.16 Å (6 O), In at 2.57 Å (6 O)", "Bader_charge_e": 0.57}]}, "search": "15 relaxations at neighbouring places, 20 NEBs and 20 saddles", "hops": [{"hop": "the proton moves to another O", "saddles_on_the_way": 6, "H_moves_Å": [3.09], "film's_change": {"furthest_move": "Zn by 1.04 Å", "move_over_0.5_Å": "2 Zn, 1 Ga and 4 O", "bonds_broken": "1 In–O, 1 Ga–O and 2 Zn–O", "bonds_made": "1 Ga–O and 2 Zn–O"}, "saddle": {"its_unstable_mode_moves_most": "Ga", "hydrogen": [{"nearest_O_Å": 1.005, "next_O_Å": 1.71, "between_those_O_Å": 2.7, "nearest_O's_metals": "Zn at 1.96 Å (4 O), In at 2.17 Å (6 O), In at 2.49 Å (6 O)", "Bader_charge_e": 0.61}], "moving_O's_metals": "Ga at 1.80 Å (4 O), Zn at 1.89 Å (4 O)", "atoms_within_3.5_Å_of_the_moving_O_xyz": "O 0.00 0.00 0.00; H -1.59 0.16 -0.60; Ga -0.34 -1.53 0.88; Zn 0.62 1.51 -0.95; Ga 2.03 -1.12 -0.55; O -2.49 0.09 -1.06; O 2.57 0.64 -0.79; O 1.46 -2.20 0.88; O -1.84 -2.24 0.05; O 1.15 -1.86 -1.92; O -1.77 2.49 -0.32; O -0.43 1.32 -2.83; Zn -2.01 -1.61 -1.90; O -0.56 -1.68 2.70", "imaginary_wavenumber_cm⁻¹": 151}, "end": {"hydrogen_is": "a hydroxyl", "hydrogen": [{"nearest_O_Å": 0.983, "next_O_Å": 1.9, "between_those_O_Å": 2.88, "nearest_O's_metals": "Ga at 1.87 Å (4 O), Zn at 1.98 Å (4 O)", "Bader_charge_e": 0.59}]}, "end_over_the_start_eV": {"r²SCAN": 0.05, "HSE06": 0.1, "DD-PBE0": 0.14, "HISS": 0.21, "HSE06, relaxed": 0.09}, "barrier_eV": {"r²SCAN": 0.69, "HSE06": 0.73, "DD-PBE0": 0.77, "HISS": 0.85, "HSE06, relaxed": 0.73}, "barrier's_range_across_methods": {"eV": 0.16, "percent_of_their_mean": 21}, "zero-point_change_eV": -0.04, "rates": {"100 °C": {"prefactor_THz": 50.0, "log10_of_the_rate_per_second": {"r²SCAN": 4.3, "HSE06": 3.8, "DD-PBE0": 3.3, "HISS": 2.2, "HSE06, relaxed": 3.9}, "range_in_decades": 2.1, "H's_rate_over_D's": 1.1}, "250 °C": {"prefactor_THz": 43.0, "log10_of_the_rate_per_second": {"r²SCAN": 7.0, "HSE06": 6.6, "DD-PBE0": 6.2, "HISS": 5.4, "HSE06, relaxed": 6.6}, "range_in_decades": 1.5, "H's_rate_over_D's": 1.1}, "400 °C": {"prefactor_THz": 38.0, "log10_of_the_rate_per_second": {"r²SCAN": 8.4, "HSE06": 8.1, "DD-PBE0": 7.8, "HISS": 7.2, "HSE06, relaxed": 8.1}, "range_in_decades": 1.2, "H's_rate_over_D's": 1.1}}}, {"hop": "the proton moves to another O", "saddles_on_the_way": 1, "H_moves_Å": [1.82], "film's_change": {"furthest_move": "O by 1.45 Å", "move_over_0.5_Å": "7 O, 1 Zn, 2 In and 1 Ga", "bonds_broken": "2 In–O and 1 Zn–O", "bonds_made": "2 In–O and 2 Zn–O"}, "saddle": {"its_unstable_mode_moves_most": "O", "hydrogen": [{"nearest_O_Å": 1.069, "next_O_Å": 1.38, "between_those_O_Å": 2.4, "nearest_O's_metals": "Zn at 1.94 Å (4 O), In at 2.13 Å (5 O)", "Bader_charge_e": 0.63}], "moving_O's_metals": "Zn at 1.84 Å (4 O), In at 2.03 Å (4 O)", "atoms_within_3.5_Å_of_the_moving_O_xyz": "O 0.00 0.00 0.00; H 1.04 -0.86 0.28; Zn -0.11 1.03 -1.52; In -1.12 -0.01 1.70; O 2.01 -1.15 0.60; In 2.74 0.60 -0.37; O 0.24 1.20 2.69; O 1.81 1.19 -2.14; O -3.03 0.04 0.85; O -0.65 -0.02 -3.11; O -0.98 -1.95 2.32; O -1.46 -2.52 -1.38; O -1.27 2.48 -1.81", "imaginary_wavenumber_cm⁻¹": 96}, "end": {"hydrogen_is": "a hydroxyl", "hydrogen": [{"nearest_O_Å": 1.016, "next_O_Å": 1.61, "between_those_O_Å": 2.59, "nearest_O's_metals": "Zn at 1.95 Å (4 O), In at 2.14 Å (4 O), In at 2.54 Å (6 O)", "Bader_charge_e": 0.62}]}, "end_over_the_start_eV": {"r²SCAN": 0.48, "HSE06": 0.53, "DD-PBE0": 0.56, "HISS": 0.63, "HSE06, relaxed": 0.5}, "barrier_eV": {"r²SCAN": 0.78, "HSE06": 0.76, "DD-PBE0": 0.78, "HISS": 0.8}, "barrier's_range_across_methods": {"eV": 0.05, "percent_of_their_mean": 6}, "zero-point_change_eV": -0.05, "rates": {"100 °C": {"prefactor_THz": 65.0, "log10_of_the_rate_per_second": {"r²SCAN": 3.3, "HSE06": 3.6, "DD-PBE0": 3.3, "HISS": 3.0}, "range_in_decades": 0.6, "H's_rate_over_D's": 1.8}, "250 °C": {"prefactor_THz": 39.0, "log10_of_the_rate_per_second": {"r²SCAN": 6.1, "HSE06": 6.3, "DD-PBE0": 6.1, "HISS": 5.9}, "range_in_decades": 0.4, "H's_rate_over_D's": 1.6}, "400 °C": {"prefactor_THz": 29.0, "log10_of_the_rate_per_second": {"r²SCAN": 7.6, "HSE06": 7.8, "DD-PBE0": 7.6, "HISS": 7.4}, "range_in_decades": 0.3, "H's_rate_over_D's": 1.4}}, "notes": ["At the saddle, relaxing in HSE06 led to another structure, with a move of 0.5 Å, so that has no value."]}, {"hop": "the proton moves to another O", "saddles_on_the_way": 5, "H_moves_Å": [3.56], "film's_change": {"furthest_move": "Zn by 1.30 Å", "move_over_0.5_Å": "1 Zn and 3 O", "bonds_broken": "1 In–O and 1 Zn–O", "bonds_made": "1 In–O and 1 Zn–O"}, "saddle": {"its_unstable_mode_moves_most": "H", "hydrogen": [{"nearest_O_Å": 1.199, "next_O_Å": 1.25, "between_those_O_Å": 2.4, "nearest_O's_metals": "Ga at 1.85 Å (4 O), Zn at 2.06 Å (5 O), In at 2.32 Å (6 O)", "Bader_charge_e": 0.61}], "atoms_within_3.5_Å_of_the_moving_H_xyz": "H 0.00 0.00 0.00; O 0.20 -0.98 0.66; O -0.68 0.90 -0.54; Zn -0.97 -0.20 -2.06; In -2.02 -0.40 1.01; Ga 1.67 -0.53 1.67; O -2.03 -1.43 -0.91; O 2.42 0.96 0.87; Zn -0.41 -2.76 -0.20; O -1.22 0.77 2.52; In -0.47 2.82 -1.56; Zn 2.16 2.47 -0.17; O 0.32 3.31 0.37; O 0.41 -0.92 -3.20; In -0.92 2.67 1.90; O 1.53 2.18 -2.14", "imaginary_wavenumber_cm⁻¹": 885}, "end": {"hydrogen_is": "a hydroxyl", "hydrogen": [{"nearest_O_Å": 1.012, "next_O_Å": 1.69, "between_those_O_Å": 2.66, "nearest_O's_metals": "Ga at 1.91 Å (4 O), Zn at 2.10 Å (4 O), Zn at 2.33 Å (5 O)", "Bader_charge_e": 0.63}]}, "end_over_the_start_eV": {"r²SCAN": 0.43, "HSE06": 0.56, "DD-PBE0": 0.63, "HISS": 0.81, "HSE06, relaxed": 0.55}, "barrier_eV": {"r²SCAN": 1.2, "HSE06": 1.24, "DD-PBE0": 1.29, "HISS": 1.4, "HSE06, relaxed": 1.24}, "barrier's_range_across_methods": {"eV": 0.2, "percent_of_their_mean": 16}, "zero-point_change_eV": -0.12, "rates": {"100 °C": {"prefactor_THz": 470.0, "log10_of_the_rate_per_second": {"r²SCAN": -1.6, "HSE06": -2.0, "DD-PBE0": -2.7, "HISS": -4.3, "HSE06, relaxed": -2.0}, "range_in_decades": 2.7, "H's_rate_over_D's": 4.6}, "250 °C": {"prefactor_THz": 130.0, "log10_of_the_rate_per_second": {"r²SCAN": 2.5, "HSE06": 2.2, "DD-PBE0": 1.7, "HISS": 0.6, "HSE06, relaxed": 2.2}, "range_in_decades": 1.9, "H's_rate_over_D's": 3.0}, "400 °C": {"prefactor_THz": 70.0, "log10_of_the_rate_per_second": {"r²SCAN": 4.8, "HSE06": 4.6, "DD-PBE0": 4.2, "HISS": 3.4, "HSE06, relaxed": 4.6}, "range_in_decades": 1.5, "H's_rate_over_D's": 2.4}}}]}, {"charge": "−1", "start": {"hydrogen_is": "H on metal", "hydrogen": [{"nearest_O_Å": 2.465, "its_metals": "Zn at 1.71 Å (4 O), In at 1.89 Å (5 O)", "Bader_charge_e": -0.43}]}, "search": "22 relaxations at neighbouring places, 15 NEBs and 19 saddles", "ionising": "It can give electrons to the conduction band, as it becomes a hydroxyl. In r²SCAN the lowest such way found has its top 1.75 eV over the start. That is only an upper bound, and has no rate, since the band lies well over its true edge at this k-point.", "hops": [{"hop": "H moves among the metals", "saddles_on_the_way": 1, "H_moves_Å": [2.85], "film's_change": {"furthest_move": "O by 0.62 Å", "move_over_0.5_Å": "2 O", "bonds_made": "1 In–O"}, "saddle": {"its_unstable_mode_moves_most": "H", "hydrogen": [{"nearest_O_Å": 2.439, "its_metals": "Zn at 1.80 Å (4 O), In at 2.22 Å (6 O)", "Bader_charge_e": -0.48}], "atoms_within_3.5_Å_of_the_moving_H_xyz": "H 0.00 0.00 0.00; Zn -0.67 1.58 -0.57; In 1.75 1.15 0.74; O 1.11 -0.50 2.11; O -0.18 2.08 1.31; In -1.10 0.35 2.25; O -1.37 0.50 -2.08; O 1.28 1.85 -1.28; O 0.30 -1.59 -2.23; Ga -1.51 -1.30 -1.93; O -2.04 -1.98 -0.28; In 1.13 0.28 -2.70; Zn 2.09 -2.01 1.12; Ga -0.99 -3.33 0.41", "imaginary_wavenumber_cm⁻¹": 294}, "end": {"hydrogen_is": "H on metal", "hydrogen": [{"nearest_O_Å": 2.473, "its_metals": "Zn at 1.76 Å (4 O), In at 1.84 Å (5 O)", "Bader_charge_e": -0.44}]}, "end_over_the_start_eV": {"r²SCAN": 0.37, "HSE06": 0.41, "DD-PBE0": 0.42, "HISS": 0.45, "HSE06, relaxed": 0.41}, "barrier_eV": {"r²SCAN": 0.85, "HSE06": 0.92, "DD-PBE0": 0.94, "HISS": 1.06, "HSE06, relaxed": 0.93}, "barrier's_range_across_methods": {"eV": 0.22, "percent_of_their_mean": 23}, "zero-point_change_eV": -0.08, "rates": {"100 °C": {"prefactor_THz": 23.0, "log10_of_the_rate_per_second": {"r²SCAN": 1.9, "HSE06": 0.9, "DD-PBE0": 0.6, "HISS": -1.0, "HSE06, relaxed": 0.8}, "range_in_decades": 2.9, "H's_rate_over_D's": 1.6}, "250 °C": {"prefactor_THz": 14.0, "log10_of_the_rate_per_second": {"r²SCAN": 5.0, "HSE06": 4.3, "DD-PBE0": 4.1, "HISS": 2.9, "HSE06, relaxed": 4.2}, "range_in_decades": 2.1, "H's_rate_over_D's": 1.4}, "400 °C": {"prefactor_THz": 11.0, "log10_of_the_rate_per_second": {"r²SCAN": 6.7, "HSE06": 6.2, "DD-PBE0": 6.0, "HISS": 5.1, "HSE06, relaxed": 6.1}, "range_in_decades": 1.6, "H's_rate_over_D's": 1.3}}}, {"hop": "from H on metal to a hydroxyl", "saddles_on_the_way": 1, "H_moves_Å": [2.15], "film's_change": {"furthest_move": "O by 0.48 Å", "bonds_broken": "1 In–O"}, "saddle": {"its_unstable_mode_moves_most": "H", "hydrogen": [{"nearest_O_Å": 1.387, "next_O_Å": 2.68, "between_those_O_Å": 3.41, "nearest_O's_metals": "Zn at 1.99 Å (4 O), Zn at 2.01 Å (4 O), In at 2.13 Å (5 O)", "its_metals": "Zn at 1.91 Å (3 O), In at 1.94 Å (4 O), Zn at 2.24 Å (4 O)", "Bader_charge_e": -0.05}], "atoms_within_3.5_Å_of_the_moving_H_xyz": "H 0.00 0.00 0.00; O 1.22 0.61 -0.27; Zn -0.82 -1.63 0.57; In -1.49 1.15 0.50; Zn 1.26 -0.82 -1.66; Zn 1.55 1.01 1.68; O -0.11 -2.40 -1.19; O -0.32 1.77 2.19; O -1.71 2.08 -1.51; O -2.35 -0.05 2.04; O 0.21 -0.14 -3.20; In 1.77 2.39 -1.31; O 1.87 -0.50 2.75; O -0.41 -2.42 2.42", "imaginary_wavenumber_cm⁻¹": 1250}, "end": {"hydrogen_is": "a hydroxyl", "hydrogen": [{"nearest_O_Å": 0.986, "next_O_Å": 2.77, "between_those_O_Å": 3.22, "nearest_O's_metals": "Zn at 2.06 Å (4 O), Zn at 2.15 Å (4 O), In at 2.18 Å (5 O)", "Bader_charge_e": 0.47}], "trapped_electrons": {"of_the_highest_filled_level": "In with 4 O has 18% (and gains 0.76 e), Zn with 3 O has 13% (and gains 0.27 e)", "closest_of_those_metals": "In–Zn at 2.75 Å, against 3.26 in the perfect film"}}, "end_over_the_start_eV": {"r²SCAN": 0.47, "HSE06": 0.37, "DD-PBE0": 0.42, "HISS": 0.53, "HSE06, relaxed": 0.37}, "barrier_eV": {"r²SCAN": 1.06, "HSE06": 1.07, "DD-PBE0": 1.12, "HISS": 1.25, "HSE06, relaxed": 1.07}, "barrier's_range_across_methods": {"eV": 0.19, "percent_of_their_mean": 17}, "zero-point_change_eV": -0.08, "rates": {"100 °C": {"prefactor_THz": 350.0, "log10_of_the_rate_per_second": {"r²SCAN": 0.2, "HSE06": 0.2, "DD-PBE0": -0.6, "HISS": -2.4, "HSE06, relaxed": 0.1}, "range_in_decades": 2.6, "H's_rate_over_D's": 3.9}, "250 °C": {"prefactor_THz": 120.0, "log10_of_the_rate_per_second": {"r²SCAN": 3.8, "HSE06": 3.8, "DD-PBE0": 3.3, "HISS": 2.0, "HSE06, relaxed": 3.8}, "range_in_decades": 1.8, "H's_rate_over_D's": 2.2}, "400 °C": {"prefactor_THz": 80.0, "log10_of_the_rate_per_second": {"r²SCAN": 5.9, "HSE06": 5.9, "DD-PBE0": 5.5, "HISS": 4.5, "HSE06, relaxed": 5.9}, "range_in_decades": 1.4, "H's_rate_over_D's": 1.8}}}]}], "note_on_the_runs": "A run of rough relaxations has up to four, with the time of all and the steps of the longest.", "run_times": ["rough r²SCAN relaxations of a search, in our DFT code, 10 runs (169 atoms): 232 to 603 s each on 8 vCPUs (AMD EPYC, Intel Xeon).", "rough r²SCAN bands, with their saddles and descents, in our DFT code, 35 runs (169 atoms): 186 to 2,039 s each on 8 vCPUs (AMD EPYC, Intel Xeon).", "r²SCAN saddle search and single point, in our DFT code, 6 runs (169 atoms): 275 to 723 s each on 8 vCPUs (AMD EPYC).", "single points in HSE06, DD-PBE0, HISS, with the search for lower states, in our DFT code, 10 runs (169 atoms): 39 to 54 s each on one H200.", "HSE06 saddle search and single point, in our DFT code, 5 runs (169 atoms): 30 to 56 s each on one H200.", "r²SCAN relaxation and single point, in our DFT code, 5 runs (169 atoms): 236 to 407 s each on 8 vCPUs (AMD EPYC, Intel Xeon).", "HSE06 relaxation and single point, in our DFT code, 5 runs (169 atoms): 24 to 48 s each on one H200.", "the whole cell's rough r²SCAN force constants, by finite differences, in our DFT code, 7 runs (169 atoms): 173 to 198 s each on one H200."]}